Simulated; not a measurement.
{"film": "amorphous InGaZnO₄ of low density (5.53 g/cm³)", "defect": "one added H", "method": "Plane-wave PAW DFT in VASP 6.6.1, with the potentials In_d, Ga_d_GW, Zn, O and H, at 450 eV, in a periodic amorphous cell of about 72 metal atoms, made self-consistent at the one k-point (¼, ¼, ¼). Each run begins with a rough one in PBEsol, which in a charged cell gives a BRMIX warning, as it starts from neutral atoms. Every run is a single point at a structure that r²SCAN relaxed in our DFT code, in a cell that a learned potential had quenched. A defect's structure is a minimum from a search about one site. It needn't be the lowest there, nor its charge the stable one. The cell has one defect for about 100 O, and a uniform background cancels any charge. Its O are matched to the perfect film's by the least movement, which also names any vacant site, and a distance from the defect is from the nearest of that site and its H. r²SCAN and LAK are meta-GGAs, and HSE06 is a screened hybrid. A quadrupole coupling, as NMR sees it, is C_Q = eQV_zz/h, where V_zz is the largest principal value in size of the electric field gradient at the nucleus, with the atoms at rest and no spin. η is that tensor's asymmetry, from 0 to 1, and near 1 the sign of C_Q means little. Q is 2.85783 for ²H, −25.58 for ¹⁷O, 772 for ¹¹⁵In, 107 for ⁷¹Ga and 122 for ⁶⁷Zn, in mb (Pyykkö, Mol. Phys. 116, 1328, 2018), the last good to 8%. The cores are frozen, so their polarisation is left out. The atoms described are any H, any hydroxyl's O, the nearest metal to any H on metal and, where electrons are trapped, the nearby metal or pair of metals whose spheres gain most s electrons in r²SCAN. Beside an H, those must also match the metals that hold the electrons in our DFT code. If that leaves no O or no metal, the most changed one is added, which is that within 4 Å whose 1s level the defect moves most, up or down. In, Ga and Zn count as bonded to O within 2.65, 2.35 and 2.5 Å, and to H within 2.45, 2.2 and 2.25, and H to O within 1.3.", "film's_making": "The film is modelled by 8 cubic, periodic and stoichiometric cells of 168 atoms, with no surface and no hydrogen of their own. A learned potential cooled each from a melt, at 10 K/ps from 1,900 to 700 K, in a swollen box that it then released, which left it less dense, with wider voids. r²SCAN relaxed the cells to zero pressure, though a cube keeps a shear stress of about 1 GPa, and aged them: it put a vacancy (neutral, and +2) or a proton at each O, or a hydride beside each metal atom, relaxed, undid that and relaxed again, and kept any form that was over 0.04 eV lower with no O–O or metal–metal bond. A wider search can still find lower ones. A sputtered or ALD film isn't made so, and its structure may differ.", "known_errors": "Against PySCF's r²SCAN with all electrons in 11 small molecules, the gradients at In, Ga and Zn were on average 10 to 12% too small with the usual potentials, and 2 to 4% with semicore ones, which free the next s and p shells. With either they were about 4% too small at O, and 3% too large at H. In four cells of amorphous InGaZnO₄, semicore potentials raised In's by 10%, Ga's by 9% and Zn's by 4%. No value here is corrected for that. In five defects' cells with the usual potentials, a cutoff of 600 eV or four k-points moved an element's in r²SCAN by under 1% on average. No larger cell was tried, and no second code has repeated a film.", "lab_check": "Against seven measured couplings of Zn, Ga and O in crystalline oxides and hydroxides, r²SCAN's median miss was 20%, which misses our bar of 15%, LAK's 20% and HSE06's 18%. r²SCAN's were 20 to 26% too small at three Ga, 43% at the one Zn, and up to 17% too large at three O. With semicore potentials, which we tried afterwards, its median miss was 18%. We found none at In or H, or in a film.", "series": "Quadrupole couplings: added H atoms in amorphous InGaZnO₄ of low density (5.53 g/cm³)", "cell": {"name": "cell 2, site 116", "atoms_with_no_defect": "In24 Ga24 Zn24 O96", "side_Å": 12.94, "film's_density_g/cm³": 5.53}, "charge": "−1", "hydrogen_is": "a hydroxyl", "atoms_within_4_Å_of_the_defect_or_described_below,_by_their_numbers_in_this_cell,_xyz_in_Å": "H 168: 0.00 0.00 0.00; O 100: -0.25 -0.65 0.68; O 138: 0.33 0.53 -1.69; O 112: 2.31 0.01 0.89; Zn 60: -1.95 -1.56 0.16; Zn 64: -1.32 0.32 2.15; In 9: 1.86 -1.75 -0.10; Ga 37: -1.47 0.35 -2.23; Ga 36: 1.01 2.27 -1.44; O 151: -2.05 -1.37 -1.79; O 116: -0.14 1.68 2.77; O 82: -2.91 -0.44 1.38; O 144: 0.17 3.27 -0.12; In 10: 1.96 0.35 2.94; Zn 53: 1.35 -0.15 -3.31; O 84: -2.47 1.85 -1.84; O 160: 0.95 -1.51 3.28; Ga 41: 3.48 1.37 0.45; O 99: 2.77 2.43 -0.89; O 135: -1.59 -3.42 0.78; In 4: 0.09 -3.93 -0.68", "about_this_form": ["Its H is bonded as at charge +1, and metals nearby trap the two further electrons. Except in Ga-rich films with no In, such forms nearly always lie over their site's form at +1 in HSE06, even with the Fermi level at the conduction edge."], "nuclei": [{"nucleus": "²H of atom 168", "is": "a hydroxyl's H", "neighbours_(and_how_many_O_each_metal_has)": "nearest O at 0.974 and 1.80 Å; its O has Zn at 1.99 Å (4 O), Zn at 2.05 Å (4 O), In at 2.50 Å (4 O)", "C_Q_MHz": {"r²SCAN": 0.262, "LAK": 0.261, "HSE06": 0.264}, "η": {"r²SCAN": 0.04, "LAK": 0.04, "HSE06": 0.04}}, {"nucleus": "¹⁷O of atom 100", "is": "a hydroxyl's O", "neighbours_(and_how_many_O_each_metal_has)": "Zn at 1.99 Å (4 O), Zn at 2.05 Å (4 O), In at 2.50 Å (4 O); H at 0.974 Å", "from_the_defect_Å": 0.97, "in_the_perfect_film": "Zn at 1.94 Å (4 O), In at 2.05 Å (5 O), In at 2.07 Å (5 O)", "moved_from_there_Å": 2.13, "in_the_perfect_film_in_r²SCAN": {"C_Q_MHz": 5.39, "η": 0.35}, "C_Q_MHz": {"r²SCAN": -5.29, "LAK": -5.64, "HSE06": -5.38}, "η": {"r²SCAN": 0.34, "LAK": 0.3, "HSE06": 0.32}}, {"nucleus": "¹¹⁵In of atom 4", "is": "a metal with a share of the trapped electrons", "neighbours": "O at 2.16, 2.23, 2.28 and 2.42 Å; nearest metal In at 2.86 Å", "from_the_defect_Å": 3.99, "in_the_perfect_film": "O at 2.05, 2.07, 2.16, 2.21 and 2.30 Å; nearest metal Zn at 2.92 Å", "moved_from_there_Å": 0.33, "s_electrons_gained_in_r²SCAN": 0.14, "in_the_perfect_film_in_r²SCAN": {"C_Q_MHz": -208, "η": 0.79}, "C_Q_MHz": {"r²SCAN": 230, "LAK": -240, "HSE06": 243}, "η": {"r²SCAN": 0.92, "LAK": 0.98, "HSE06": 0.94}}, {"nucleus": "¹¹⁵In of atom 9", "is": "a metal with a share of the trapped electrons", "neighbours": "O at 2.07, 2.15, 2.25 and 2.50 Å; nearest metal In at 2.86 Å", "from_the_defect_Å": 2.55, "in_the_perfect_film": "O at 2.04, 2.05, 2.07, 2.17 and 2.34 Å; nearest metal Ga at 3.18 Å", "moved_from_there_Å": 0.64, "s_electrons_gained_in_r²SCAN": 0.11, "in_the_perfect_film_in_r²SCAN": {"C_Q_MHz": -271, "η": 0.94}, "C_Q_MHz": {"r²SCAN": -344, "LAK": -354, "HSE06": -360}, "η": {"r²SCAN": 0.64, "LAK": 0.62, "HSE06": 0.65}}], "other_atoms_within_4_Å": {"columns": "the atom (and its neighbours), its distance from the defect in Å, C_Q in MHz in the perfect film in r²SCAN, the same here in r²SCAN, LAK and HSE06, and η here in r²SCAN", "rows": ["O 138 (Ga2Zn) 1.80 4.28 3.88 3.77 3.92 0.67", "O 112 (In2Ga) 2.47 3.44 5.12 4.77 5.38 0.48", "Zn 60 (4 O) 2.50 -25.5 -14.8 -14.8 -15.4 0.43", "Zn 64 (4 O, was 3 O) 2.54 -50.0 -32.0 -32.1 -33.5 0.85", "Ga 37 (4 O) 2.70 -10.0 -9.9 -9.9 -10.4 0.38", "Ga 36 (4 O) 2.87 -15.9 -14.4 -14.3 -14.8 0.66", "O 151 (Ga2Zn) 3.05 5.48 5.86 5.47 6.05 0.68", "O 116 (In2GaZn) 3.24 2.96 2.80 2.54 2.93 0.39", "O 82 (InZn2) 3.25 4.49 3.08 2.90 3.15 0.19", "O 144 (InGaZn2) 3.28 -3.46 -3.34 -3.16 -3.53 0.48", "In 10 (6 O) 3.55 -201 224 223 235 0.76", "Zn 53 (4 O) 3.58 19.1 18.0 18.3 -18.4 0.99", "O 84 (InGaZn) 3.60 5.79 5.73 5.35 5.94 0.43", "O 160 (InGa2) 3.73 4.16 4.83 4.45 5.08 0.51", "Ga 41 (5 O) 3.77 25.5 20.3 20.7 21.1 0.89", "O 99 (Ga2Zn) 3.79 5.99 6.25 5.92 6.41 0.29", "O 135 (In2Zn2) 3.85 -1.36 -2.02 -1.88 -2.15 0.46"]}, "run_times": ["r²SCAN ground state, with core levels and field gradients, in VASP, 2 runs (168 to 169 atoms): 475 to 1,280 s each on 16 vCPUs (Intel Xeon).", "LAK ground state, with core levels and field gradients, in VASP (169 atoms): 763 s on 16 vCPUs (AMD EPYC).", "HSE06 ground state, with core levels and field gradients, in VASP (169 atoms): 2,103 s on 16 vCPUs (AMD EPYC)."]}